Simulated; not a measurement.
{"material": "monolayer PtSe₂ on NiTe₂", "family": "contacts to monolayer semiconductors", "design": {"channel": "PtSe2", "contact": "NiTe2", "face": null}, "system": "monolayer PtSe₂ on NiTe₂", "channel": "PtSe₂", "contact": "NiTe₂", "contact_structure": "1T", "contact_face": "(0001)", "method": "One unstrained sheet on a slab of the contact, relaxed in r²SCAN+rVV10 by our DFT code, with 0.1 eV of Gaussian smearing, from a structure that the learned potential PET-MAD had chosen and relaxed. The free sheet's HSE06 band edges, with spin–orbit shifts from r²SCAN in VASP, are placed by the electrostatic potential at the sheet's innermost atoms. The values are the cells' weighted mean.", "check_against_measurements": {"summary": "Against published spectra of 18 monolayers on clean conductors (such as those of Bruix et al.), hole barriers were 0.20 eV off (root mean square, and 0.64 at worst), and the change from one channel to another 0.13 eV off, while three monolayer transistors' electron barriers (Xing et al. and Liu et al.) were 0.16 to 0.63 eV under the calculated ones. The change from one contact to another is much less sure: in those spectra it was 0.23 eV off, no better than predicting no change (0.20), and in devices, mostly of thicker flakes that were calculated as one sheet, it was 0.34 eV off against 0.42, a gain that rests on one laboratory's series, with only 5 of 14 large calculated changes measured at half their size or more. One more measured contact gave no result, as its relaxation didn't settle. A later comparison, with one spectrum each of MoSSe, WSSe, PtTe₂, phosphorene, arsenene and PbI₂ (such as that of Sakano et al.), was worse: their hole barriers were 0.38 eV off (0.73 for phosphorene), and a change of channel 0.41 eV, against 0.73 for predicting none. Beyond those, only the dichalcogenides of Mo and W, PtSe₂, InSe and GaSe were compared. The other properties, the metallic compounds and most of the other contacts weren't.", "properties": {"electron barrier": {"bar": "missed, with an error of 0.23 eV in a change of contact in spectra, against 0.20 for predicting no change, though it met the bar in devices and, over all the spectra, for a change of channel", "least_change_taken_as_resolved": "0.45 eV"}, "hole barrier": {"bar": "missed, with an error of 0.23 eV in a change of contact in spectra, against 0.20 for predicting no change, though it met the bar in devices and, over all the spectra, for a change of channel", "least_change_taken_as_resolved": "0.45 eV"}}, "failed": {"a barrier's change between two contacts, against spectra": "an error in a change of 0.23 eV, against a bar of 0.40 and 0.20 for predicting no change, though it beat that against devices"}}, "limits": "This is an ideal, clean and static contact to an undoped sheet, unlike a metal that is evaporated straight onto one. The free sheet's edges are moved rigidly, which leaves out the contact's screening of the gap and the mixing of their states. Barriers read from transistors can be far lower. Only pure Fe, Co and Ni have spin, and no charge density wave is looked for. The sheet can shift one thin slab's work function by up to about 0.3 eV.", "definitions": "The electron barrier is the sheet's conduction edge less the Fermi level, and the hole barrier the Fermi level less its valence edge. The spacing is between the two facing planes of atoms. The work of separation parts the two without letting either relax.", "free_sheet": {"structure": "1T", "lattice_A": [3.684, 3.684], "ionisation_energy_eV": 5.874, "electron_affinity_eV": 4.133}, "values": {"electron_barrier_eV": 0.696, "hole_barrier_eV": 1.045, "work_function_of_slab_underside_eV": 4.667, "vacuum_level_change_on_adding_sheet_eV": 0.154, "rigid_work_of_separation_J_per_m2": 0.317, "spacing_between_outer_planes_A": 3.259}, "cells": [{"contact_thickness": "2 layers", "contact_strains": [-0.0041, -0.0041], "area_A2": 152.83, "weight": 0.912, "values": {"electron_barrier_eV": 0.699, "hole_barrier_eV": 1.043, "work_function_of_slab_underside_eV": 4.665, "vacuum_level_change_on_adding_sheet_eV": 0.159, "rigid_work_of_separation_J_per_m2": 0.317, "spacing_between_outer_planes_A": 3.263}, "largest_force_eV_per_A": 0.011, "structure_from_learned_potential": {"cell_A": [[-3.684, 12.763, 0.0], [-9.211, -9.572, 0.0], [0.0, 0.0, 28.004]], "symbols": ["Pt", "Se", "Se", "Pt", "Se", "Se", "Pt", "Se", "Se", "Pt", "Se", "Se", "Pt", "Se", "Se", "Pt", "Se", "Se", "Pt", "Se", "Se", "Pt", "Se", "Se", "Pt", "Se", "Se", "Pt", "Se", "Se", "Pt", "Se", "Se", "Pt", "Se", "Se", "Pt", "Se", "Se", "Te", "Te", "Te", "Te", "Te", "Te", "Te", "Te", "Te", "Te", "Te", "Te", "Ni", "Ni", "Ni", "Ni", "Ni", "Ni", "Ni", "Ni", "Ni", "Ni", "Ni", "Ni", "Te", "Te", "Te", "Te", "Te", "Te", "Te", "Te", "Te", "Te", "Te", "Te", "Te", "Te", "Te", "Te", "Te", "Te", "Te", "Te", "Te", "Te", "Te", "Te", "Ni", "Ni", "Ni", "Ni", "Ni", "Ni", "Ni", "Ni", "Ni", "Ni", "Ni", "Ni", "Te", "Te", "Te", "Te", "Te", "Te", "Te", "Te", "Te", "Te", "Te", "Te"], "positions_A": [[-15.553, -0.534, 19.585], [-15.54, 1.579, 20.959], [-13.692, 0.566, 18.317], [-17.383, 2.639, 19.627], [-17.385, 4.755, 20.987], [-15.541, 3.726, 18.308], [-19.229, 5.82, 19.64], [-19.258, 7.964, 20.948], [-17.396, 6.888, 18.304], [-13.698, 2.672, 19.647], [-13.7, 4.805, 20.985], [-11.845, 3.722, 18.32], [-15.557, 5.841, 19.646], [-15.589, 7.966, 20.987], [-13.739, 6.912, 18.306], [-17.415, 9.028, 19.621], [-17.432, 11.158, 20.96], [-15.578, 10.117, 18.334], [-11.868, 5.857, 19.615], [-11.869, 7.978, 20.953], [-10.039, 6.896, 18.25], [-13.738, 9.032, 19.65], [-13.73, 11.151, 21.004], [-11.918, 10.088, 18.319], [-15.564, 12.234, 19.665], [-15.546, 14.376, 20.998], [-13.707, 13.281, 18.371], [-8.181, 5.84, 19.571], [-8.185, 7.965, 20.904], [-6.332, 6.913, 18.253], [-10.031, 9.026, 19.583], [-10.006, 11.125, 20.964], [-8.193, 10.107, 18.262], [-11.868, 12.205, 19.667], [-11.854, 14.339, 20.995], [-10.031, 13.254, 18.328], [-13.695, 15.42, 19.652], [-13.697, 17.573, 20.948], [-11.842, 16.441, 18.3], [-0.045, -0.01, 15.102], [-1.799, 6.353, 15.096], [-2.755, 2.661, 15.112], [-3.679, -1.034, 15.131], [-4.598, -4.778, 15.194], [-4.588, 9.002, 15.128], [-5.503, 5.303, 15.141], [-6.435, 1.645, 15.1], [-7.332, -2.082, 15.124], [-8.301, -5.851, 15.136], [-9.256, 4.267, 15.14], [-10.137, 0.539, 15.062], [-2.167, 0.539, 13.758], [-3.97, 6.892, 13.795], [-4.893, 3.208, 13.765], [-5.82, -0.497, 13.784], [-6.743, -4.251, 13.84], [-3.072, -3.19, 13.839], [-7.675, 5.856, 13.852], [-8.599, 2.155, 13.785], [-9.494, -1.599, 13.779], [-1.212, 4.236, 13.763], [-7.702, -7.98, 13.795], [-3.091, 10.627, 13.777], [-1.557, -1.601, 12.485], [-3.356, 4.788, 12.458], [-4.3, 1.086, 12.45], [-5.216, -2.65, 12.526], [-6.138, -6.379, 12.536], [-6.139, 7.447, 12.537], [-7.058, 3.753, 12.499], [-7.974, 0.023, 12.481], [-8.878, -3.729, 12.491], [-0.618, 2.119, 12.453], [-10.761, 2.665, 12.484], [-2.448, 8.5, 12.483], [0.0, 0.0, 9.637], [-1.842, 6.382, 9.637], [-2.763, 2.659, 9.637], [-3.684, -1.064, 9.637], [-4.606, -4.786, 9.637], [-4.606, 9.041, 9.637], [-5.527, 5.318, 9.637], [-6.448, 1.595, 9.637], [-7.369, -2.127, 9.637], [-8.29, -5.85, 9.637], [-9.211, 4.254, 9.637], [-10.132, 0.532, 9.637], [-2.149, 0.532, 8.34], [-3.992, 6.913, 8.34], [-4.913, 3.191, 8.34], [-5.834, -0.532, 8.34], [-6.755, -4.254, 8.34], [-3.07, -3.191, 8.34], [-7.676, 5.85, 8.34], [-8.597, 2.127, 8.34], [-9.518, -1.595, 8.34], [-1.228, 4.254, 8.34], [-7.676, -7.977, 8.34], [-3.07, 10.636, 8.34], [-1.535, -1.595, 7.0], [-3.377, 4.786, 7.0], [-4.298, 1.064, 7.0], [-5.22, -2.659, 7.0], [-6.141, -6.382, 7.0], [-6.141, 7.445, 7.0], [-7.062, 3.723, 7.0], [-7.983, 0.0, 7.0], [-8.904, -3.723, 7.0], [-0.614, 2.127, 7.0], [-10.746, 2.659, 7.0], [-2.456, 8.509, 7.0]]}, "structure_after_dft": {"cell_A": [[-3.684, 12.763, 0.0], [-9.211, -9.572, 0.0], [0.0, 0.0, 28.004]], "symbols": ["Pt", "Se", "Se", "Pt", "Se", "Se", "Pt", "Se", "Se", "Pt", "Se", "Se", "Pt", "Se", "Se", "Pt", "Se", "Se", "Pt", "Se", "Se", "Pt", "Se", "Se", "Pt", "Se", "Se", "Pt", "Se", "Se", "Pt", "Se", "Se", "Pt", "Se", "Se", "Pt", "Se", "Se", "Te", "Te", "Te", "Te", "Te", "Te", "Te", "Te", "Te", "Te", "Te", "Te", "Ni", "Ni", "Ni", "Ni", "Ni", "Ni", "Ni", "Ni", "Ni", "Ni", "Ni", "Ni", "Te", "Te", "Te", "Te", "Te", "Te", "Te", "Te", "Te", "Te", "Te", "Te", "Te", "Te", "Te", "Te", "Te", "Te", "Te", "Te", "Te", "Te", "Te", "Te", "Ni", "Ni", "Ni", "Ni", "Ni", "Ni", "Ni", "Ni", "Ni", "Ni", "Ni", "Ni", "Te", "Te", "Te", "Te", "Te", "Te", "Te", "Te", "Te", "Te", "Te", "Te"], "positions_A": [[-15.556, -0.541, 19.604], [-15.548, 1.575, 20.962], [-13.693, 0.548, 18.33], [-17.387, 2.639, 19.638], [-17.39, 4.757, 20.988], [-15.544, 3.719, 18.318], [-19.236, 5.825, 19.654], [-19.258, 7.966, 20.952], [-17.4, 6.885, 18.314], [-13.706, 2.663, 19.658], [-13.707, 4.798, 20.986], [-11.858, 3.715, 18.333], [-15.56, 5.838, 19.653], [-15.585, 7.963, 20.986], [-13.736, 6.911, 18.317], [-17.414, 9.024, 19.632], [-17.43, 11.151, 20.964], [-15.57, 10.108, 18.343], [-11.874, 5.852, 19.629], [-11.868, 7.974, 20.957], [-10.042, 6.899, 18.267], [-13.732, 9.029, 19.661], [-13.726, 11.148, 21.008], [-11.906, 10.096, 18.332], [-15.565, 12.226, 19.681], [-15.556, 14.367, 21.005], [-13.712, 13.281, 18.383], [-8.188, 5.838, 19.594], [-8.188, 7.963, 20.913], [-6.338, 6.903, 18.27], [-10.031, 9.027, 19.603], [-10.008, 11.13, 20.968], [-8.188, 10.102, 18.276], [-11.87, 12.21, 19.681], [-11.86, 14.343, 21.002], [-10.033, 13.263, 18.34], [-13.707, 15.418, 19.672], [-13.705, 17.569, 20.955], [-11.86, 16.443, 18.317], [-0.045, -0.008, 15.039], [-1.814, 6.349, 15.034], [-2.762, 2.654, 15.05], [-3.676, -1.034, 15.067], [-4.604, -4.782, 15.116], [-4.593, 9.008, 15.056], [-5.51, 5.29, 15.076], [-6.44, 1.63, 15.038], [-7.347, -2.091, 15.051], [-8.315, -5.853, 15.071], [-9.255, 4.254, 15.066], [-10.142, 0.531, 15.004], [-2.164, 0.537, 13.709], [-3.984, 6.893, 13.743], [-4.902, 3.198, 13.717], [-5.823, -0.511, 13.734], [-6.752, -4.256, 13.784], [-3.077, -3.191, 13.781], [-7.678, 5.851, 13.793], [-8.601, 2.143, 13.73], [-9.508, -1.603, 13.724], [-1.225, 4.236, 13.714], [-7.7, -7.978, 13.743], [-3.09, 10.63, 13.724], [-1.56, -1.605, 12.45], [-3.368, 4.784, 12.426], [-4.304, 1.075, 12.418], [-5.221, -2.662, 12.487], [-6.139, -6.381, 12.496], [-6.148, 7.443, 12.496], [-7.062, 3.745, 12.462], [-7.977, 0.01, 12.447], [-8.886, -3.737, 12.456], [-0.618, 2.117, 12.42], [-10.76, 2.663, 12.45], [-2.459, 8.496, 12.449], [0.0, 0.0, 9.663], [-1.842, 6.382, 9.663], [-2.763, 2.659, 9.663], [-3.684, -1.064, 9.663], [-4.606, -4.786, 9.663], [-4.606, 9.041, 9.663], [-5.527, 5.318, 9.663], [-6.448, 1.595, 9.663], [-7.369, -2.127, 9.663], [-8.29, -5.85, 9.663], [-9.211, 4.254, 9.663], [-10.132, 0.532, 9.663], [-2.149, 0.532, 8.374], [-3.992, 6.913, 8.374], [-4.913, 3.191, 8.374], [-5.834, -0.532, 8.374], [-6.755, -4.254, 8.374], [-3.07, -3.191, 8.374], [-7.676, 5.85, 8.374], [-8.597, 2.127, 8.374], [-9.518, -1.595, 8.374], [-1.228, 4.254, 8.374], [-7.676, -7.977, 8.374], [-3.07, 10.636, 8.374], [-1.535, -1.595, 7.045], [-3.377, 4.786, 7.045], [-4.298, 1.064, 7.045], [-5.22, -2.659, 7.045], [-6.141, -6.382, 7.045], [-6.141, 7.445, 7.045], [-7.062, 3.723, 7.045], [-7.983, 0.0, 7.045], [-8.904, -3.723, 7.045], [-0.614, 2.127, 7.045], [-10.746, 2.659, 7.045], [-2.456, 8.509, 7.045]]}}, {"contact_thickness": "2 layers", "contact_strains": [0.0427, 0.0427], "area_A2": 223.37, "weight": 0.088, "values": {"electron_barrier_eV": 0.67, "hole_barrier_eV": 1.071, "work_function_of_slab_underside_eV": 4.688, "vacuum_level_change_on_adding_sheet_eV": 0.104, "rigid_work_of_separation_J_per_m2": 0.314, "spacing_between_outer_planes_A": 3.221}, "largest_force_eV_per_A": 0.002, "structure_from_learned_potential": {"cell_A": [[-1.842, -15.954, 0.0], [12.896, -9.572, 0.0], [0.0, 0.0, 27.425]], "symbols": ["Pt", "Se", "Se", "Pt", "Se", "Se", "Pt", "Se", "Se", "Pt", "Se", "Se", "Pt", "Se", "Se", "Pt", "Se", "Se", "Pt", "Se", "Se", "Pt", "Se", "Se", "Pt", "Se", "Se", "Pt", "Se", "Se", "Pt", "Se", "Se", "Pt", "Se", "Se", "Pt", "Se", "Se", "Pt", "Se", "Se", "Pt", "Se", "Se", "Pt", "Se", "Se", "Pt", "Se", "Se", "Pt", "Se", "Se", "Pt", "Se", "Se", "Te", "Te", "Te", "Te", "Te", "Te", "Te", "Te", "Te", "Te", "Te", "Te", "Te", "Te", "Te", "Te", "Ni", "Ni", "Ni", "Ni", "Ni", "Ni", "Ni", "Ni", "Ni", "Ni", "Ni", "Ni", "Ni", "Ni", "Ni", "Ni", "Te", "Te", "Te", "Te", "Te", "Te", "Te", "Te", "Te", "Te", "Te", "Te", "Te", "Te", "Te", "Te", "Te", "Te", "Te", "Te", "Te", "Te", "Te", "Te", "Te", "Te", "Te", "Te", "Te", "Te", "Te", "Te", "Ni", "Ni", "Ni", "Ni", "Ni", "Ni", "Ni", "Ni", "Ni", "Ni", "Ni", "Ni", "Ni", "Ni", "Ni", "Ni", "Te", "Te", "Te", "Te", "Te", "Te", "Te", "Te", "Te", "Te", "Te", "Te", "Te", "Te", "Te", "Te"], "positions_A": [[4.596, -32.462, 19.087], [4.611, -30.331, 20.424], [6.433, -31.406, 17.785], [2.775, -29.261, 19.082], [2.772, -27.13, 20.426], [4.626, -28.196, 17.768], [0.92, -26.081, 19.088], [0.912, -23.952, 20.422], [2.745, -25.023, 17.759], [10.14, -35.646, 19.071], [10.136, -33.522, 20.406], [11.987, -34.585, 17.743], [8.297, -32.462, 19.07], [8.304, -30.342, 20.422], [10.132, -31.385, 17.741], [6.459, -29.269, 19.087], [6.446, -27.137, 20.416], [8.311, -28.217, 17.758], [4.611, -26.069, 19.073], [4.617, -23.946, 20.415], [6.452, -25.012, 17.727], [2.765, -22.891, 19.086], [2.767, -20.76, 20.423], [4.608, -21.838, 17.766], [0.93, -19.681, 19.085], [0.929, -17.544, 20.412], [2.785, -18.644, 17.744], [11.976, -32.458, 19.071], [11.99, -30.332, 20.423], [13.821, -31.375, 17.786], [10.144, -29.27, 19.086], [10.126, -27.141, 20.425], [11.976, -28.198, 17.752], [8.288, -26.08, 19.074], [8.293, -23.956, 20.416], [10.12, -25.004, 17.768], [6.459, -22.889, 19.072], [6.459, -20.766, 20.425], [8.297, -21.798, 17.759], [4.613, -19.703, 19.082], [4.587, -17.576, 20.413], [6.447, -18.635, 17.752], [2.768, -16.504, 19.052], [2.786, -14.392, 20.412], [4.612, -15.418, 17.745], [0.937, -13.323, 19.087], [0.918, -11.195, 20.425], [2.772, -12.249, 17.752], [11.971, -26.074, 19.081], [11.978, -23.948, 20.424], [13.8, -25.02, 17.743], [10.134, -22.88, 19.087], [10.14, -20.745, 20.422], [11.996, -21.833, 17.786], [8.294, -19.687, 19.087], [8.291, -17.557, 20.423], [10.132, -18.64, 17.741], [8.278, -19.146, 14.627], [5.09, -16.776, 14.65], [1.864, -14.319, 14.652], [-1.407, -11.944, 14.607], [8.782, -15.122, 14.608], [5.495, -12.759, 14.617], [2.324, -10.37, 14.626], [-0.915, -7.968, 14.678], [9.209, -11.161, 14.639], [5.995, -8.756, 14.642], [2.775, -6.405, 14.604], [-0.458, -3.963, 14.626], [9.683, -7.18, 14.64], [6.468, -4.745, 14.618], [3.194, -2.384, 14.652], [0.026, -0.018, 14.615], [9.68, -17.281, 13.414], [6.45, -14.889, 13.41], [3.22, -12.488, 13.361], [0.005, -10.089, 13.41], [10.142, -13.271, 13.374], [6.906, -10.896, 13.407], [3.699, -8.516, 13.375], [0.456, -6.111, 13.41], [10.601, -9.304, 13.403], [7.374, -6.901, 13.406], [4.145, -4.509, 13.409], [0.926, -2.128, 13.362], [9.197, -21.267, 13.377], [5.997, -18.869, 13.361], [2.767, -16.479, 13.442], [-0.451, -14.083, 13.408], [7.383, -17.004, 12.165], [4.146, -14.626, 12.191], [0.917, -12.216, 12.163], [10.598, -19.402, 12.186], [7.829, -13.02, 12.17], [4.616, -10.635, 12.147], [1.386, -8.232, 12.183], [11.056, -15.415, 12.184], [8.294, -9.032, 12.206], [5.073, -6.635, 12.169], [1.846, -4.256, 12.165], [11.523, -11.416, 12.144], [6.903, -21.0, 12.146], [3.682, -18.597, 12.191], [0.475, -16.209, 12.191], [10.139, -23.393, 12.169], [8.29, -19.145, 9.46], [5.066, -16.752, 9.46], [1.842, -14.359, 9.46], [-1.382, -11.966, 9.46], [8.751, -15.156, 9.46], [5.527, -12.763, 9.46], [2.303, -10.37, 9.46], [-0.921, -7.977, 9.46], [9.211, -11.168, 9.46], [5.987, -8.775, 9.46], [2.763, -6.382, 9.46], [-0.461, -3.988, 9.46], [9.672, -7.179, 9.46], [6.448, -4.786, 9.46], [3.224, -2.393, 9.46], [0.0, 0.0, 9.46], [9.672, -17.284, 8.247], [6.448, -14.89, 8.247], [3.224, -12.497, 8.247], [0.0, -10.104, 8.247], [10.132, -13.295, 8.247], [6.908, -10.902, 8.247], [3.684, -8.509, 8.247], [0.461, -6.116, 8.247], [10.593, -9.307, 8.247], [7.369, -6.913, 8.247], [4.145, -4.52, 8.247], [0.921, -2.127, 8.247], [9.211, -21.272, 8.247], [5.987, -18.879, 8.247], [2.763, -16.486, 8.247], [-0.461, -14.093, 8.247], [7.369, -17.018, 7.0], [4.145, -14.625, 7.0], [0.921, -12.232, 7.0], [10.593, -19.411, 7.0], [7.829, -13.029, 7.0], [4.606, -10.636, 7.0], [1.382, -8.243, 7.0], [11.053, -15.422, 7.0], [8.29, -9.041, 7.0], [5.066, -6.648, 7.0], [1.842, -4.254, 7.0], [11.514, -11.434, 7.0], [6.908, -21.006, 7.0], [3.684, -18.613, 7.0], [0.461, -16.22, 7.0], [10.132, -23.399, 7.0]]}, "structure_after_dft": {"cell_A": [[-1.842, -15.954, 0.0], [12.896, -9.572, 0.0], [0.0, 0.0, 27.425]], "symbols": ["Pt", "Se", "Se", "Pt", "Se", "Se", "Pt", "Se", "Se", "Pt", "Se", "Se", "Pt", "Se", "Se", "Pt", "Se", "Se", "Pt", "Se", "Se", "Pt", "Se", "Se", "Pt", "Se", "Se", "Pt", "Se", "Se", "Pt", "Se", "Se", "Pt", "Se", "Se", "Pt", "Se", "Se", "Pt", "Se", "Se", "Pt", "Se", "Se", "Pt", "Se", "Se", "Pt", "Se", "Se", "Pt", "Se", "Se", "Pt", "Se", "Se", "Te", "Te", "Te", "Te", "Te", "Te", "Te", "Te", "Te", "Te", "Te", "Te", "Te", "Te", "Te", "Te", "Ni", "Ni", "Ni", "Ni", "Ni", "Ni", "Ni", "Ni", "Ni", "Ni", "Ni", "Ni", "Ni", "Ni", "Ni", "Ni", "Te", "Te", "Te", "Te", "Te", "Te", "Te", "Te", "Te", "Te", "Te", "Te", "Te", "Te", "Te", "Te", "Te", "Te", "Te", "Te", "Te", "Te", "Te", "Te", "Te", "Te", "Te", "Te", "Te", "Te", "Te", "Te", "Ni", "Ni", "Ni", "Ni", "Ni", "Ni", "Ni", "Ni", "Ni", "Ni", "Ni", "Ni", "Ni", "Ni", "Ni", "Ni", "Te", "Te", "Te", "Te", "Te", "Te", "Te", "Te", "Te", "Te", "Te", "Te", "Te", "Te", "Te", "Te"], "positions_A": [[4.596, -32.465, 19.123], [4.608, -30.335, 20.451], [6.435, -31.403, 17.814], [2.771, -29.264, 19.119], [2.77, -27.13, 20.45], [4.619, -28.202, 17.798], [0.916, -26.083, 19.122], [0.911, -23.954, 20.448], [2.746, -25.018, 17.79], [10.134, -35.649, 19.106], [10.134, -33.524, 20.429], [11.981, -34.59, 17.776], [8.294, -32.462, 19.106], [8.301, -30.342, 20.448], [10.134, -31.39, 17.776], [6.454, -29.27, 19.124], [6.441, -27.136, 20.436], [8.304, -28.221, 17.79], [4.606, -26.07, 19.103], [4.618, -23.948, 20.436], [6.45, -25.015, 17.761], [2.763, -22.892, 19.124], [2.763, -20.76, 20.451], [4.606, -21.835, 17.797], [0.924, -19.684, 19.122], [0.926, -17.549, 20.439], [2.776, -18.644, 17.782], [11.974, -32.461, 19.107], [11.986, -30.338, 20.45], [13.821, -31.382, 17.815], [10.141, -29.273, 19.122], [10.122, -27.143, 20.451], [11.975, -28.201, 17.788], [8.285, -26.085, 19.104], [8.29, -23.962, 20.436], [10.125, -25.008, 17.798], [6.458, -22.89, 19.104], [6.457, -20.77, 20.451], [8.299, -21.806, 17.79], [4.609, -19.705, 19.119], [4.587, -17.577, 20.44], [6.446, -18.637, 17.788], [2.765, -16.506, 19.093], [2.782, -14.392, 20.44], [4.611, -15.428, 17.782], [0.933, -13.323, 19.122], [0.914, -11.195, 20.45], [2.77, -12.253, 17.788], [11.969, -26.076, 19.118], [11.978, -23.95, 20.45], [13.805, -25.019, 17.781], [10.132, -22.884, 19.124], [10.137, -20.748, 20.448], [11.989, -21.834, 17.814], [8.291, -19.689, 19.122], [8.291, -17.558, 20.45], [10.13, -18.637, 17.776], [8.276, -19.147, 14.574], [5.088, -16.784, 14.584], [1.863, -14.323, 14.585], [-1.409, -11.955, 14.54], [8.773, -15.131, 14.54], [5.496, -12.769, 14.558], [2.316, -10.379, 14.574], [-0.919, -7.975, 14.604], [9.201, -11.17, 14.579], [5.993, -8.758, 14.579], [2.773, -6.407, 14.538], [-0.456, -3.971, 14.573], [9.683, -7.187, 14.578], [6.458, -4.753, 14.559], [3.187, -2.391, 14.585], [0.024, -0.02, 14.558], [9.675, -17.285, 13.349], [6.447, -14.892, 13.342], [3.222, -12.491, 13.31], [0.005, -10.098, 13.347], [10.143, -13.282, 13.321], [6.905, -10.9, 13.347], [3.691, -8.52, 13.322], [0.457, -6.113, 13.347], [10.597, -9.309, 13.345], [7.373, -6.906, 13.345], [4.145, -4.514, 13.342], [0.921, -2.13, 13.311], [9.199, -21.267, 13.322], [5.994, -18.876, 13.31], [2.765, -16.483, 13.374], [-0.455, -14.09, 13.342], [7.375, -17.017, 12.091], [4.142, -14.624, 12.112], [0.922, -12.224, 12.09], [10.595, -19.41, 12.11], [7.834, -13.024, 12.1], [4.611, -10.642, 12.077], [1.385, -8.239, 12.108], [11.053, -15.419, 12.108], [8.292, -9.038, 12.128], [5.069, -6.648, 12.1], [1.84, -4.255, 12.09], [11.521, -11.424, 12.076], [6.901, -21.003, 12.076], [3.687, -18.605, 12.112], [0.467, -16.221, 12.114], [10.131, -23.396, 12.1], [8.29, -19.145, 9.503], [5.066, -16.752, 9.503], [1.842, -14.359, 9.503], [-1.382, -11.966, 9.503], [8.751, -15.156, 9.503], [5.527, -12.763, 9.503], [2.303, -10.37, 9.503], [-0.921, -7.977, 9.503], [9.211, -11.168, 9.503], [5.987, -8.775, 9.503], [2.763, -6.382, 9.503], [-0.461, -3.988, 9.503], [9.672, -7.179, 9.503], [6.448, -4.786, 9.503], [3.224, -2.393, 9.503], [0.0, 0.0, 9.503], [9.672, -17.284, 8.272], [6.448, -14.89, 8.272], [3.224, -12.497, 8.272], [0.0, -10.104, 8.272], [10.132, -13.295, 8.272], [6.908, -10.902, 8.272], [3.684, -8.509, 8.272], [0.461, -6.116, 8.272], [10.593, -9.307, 8.272], [7.369, -6.913, 8.272], [4.145, -4.52, 8.272], [0.921, -2.127, 8.272], [9.211, -21.272, 8.272], [5.987, -18.879, 8.272], [2.763, -16.486, 8.272], [-0.461, -14.093, 8.272], [7.369, -17.018, 7.024], [4.145, -14.625, 7.024], [0.921, -12.232, 7.024], [10.593, -19.411, 7.024], [7.829, -13.029, 7.024], [4.606, -10.636, 7.024], [1.382, -8.243, 7.024], [11.053, -15.422, 7.024], [8.29, -9.041, 7.024], [5.066, -6.648, 7.024], [1.842, -4.254, 7.024], [11.514, -11.434, 7.024], [6.908, -21.006, 7.024], [3.684, -18.613, 7.024], [0.461, -16.22, 7.024], [10.132, -23.399, 7.024]]}}], "run_times": ["starting structure from the learned potential PET-MAD, 2 runs (111 to 153 atoms): 26 to 46 s each on 16 vCPUs (AMD EPYC).", "r²SCAN+rVV10 relaxation in our DFT code, 2 runs (111 to 153 atoms): 678 to 2,437 s each on 60 vCPUs (AMD EPYC).", "r²SCAN+rVV10 single point in our DFT code, 2 runs (111 to 153 atoms): 366 to 397 s each on 60 vCPUs (AMD EPYC).", "r²SCAN+rVV10 single points on the whole and its two parts in our DFT code, 2 runs (111 to 153 atoms): 188 to 345 s each on 60 vCPUs (AMD EPYC)."]}